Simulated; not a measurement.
{"formula": "Th2S3", "space_group": "Pnma", "property": "a structure, formation energy and energy above competing phases from up to four learned potentials", "method": {"name": "a look by learned potentials, starting from the crystal as relaxed in r²SCAN", "program": "UPET 0.3.1; MACE 0.3.16; ASE 3.30", "run_in": "the learned potential PET-OMATPES", "as_run": ["Learned potentials relaxed the crystal again, with its symmetry kept, so the structure and all values here come from their relaxations and not from DFT's. They give no moments and no gap. This is PET-OMATPES's structure."], "in_general": "Up to four learned potentials, and not DFT, relax the crystal, its elements and its likeliest competing phases: PET-MAD 1.6 and PET-OMATPES, which learned r²SCAN, and PET-OMat and MACE-MPA-0, which learned PBE. The first that suits it gives the values. None has dispersion or tells magnetic orders apart. For nine in ten dense, nonmagnetic crystals, volume was within 1% of r²SCAN's, and energy above competing phases within 25 meV per atom. ASE relaxes each structure, and our own scripts compare their energies. A gas is taken as a solid, with a fixed correction to r²SCAN's gas in the potentials that learned that functional.", "caveats": ["The ground state's runs didn't search the filling of the open d or f shell, so a state of lower energy, perhaps with a gap, may have been missed."]}, "notes": ["potential | learned from | space group | volume (Å³ per atom) | formation energy (eV per atom) | height above the lowest mixture (meV per atom)", "Fixed settings of the potentials' relaxations of a crystal and its competing phases, unless a run says otherwise: BFGS moves the atoms and the cell together, in steps of up to 0.15 Å, until the forces are under 0.003 eV/Å or ten energies in a row lie within 0.04 meV per atom. It stops after 300 steps, or fewer in a cell of over 20 atoms, and has then settled only if its energy moved by under 2 meV per atom in the last fifth of those steps."], "caution": "Some of these results are doubtful; see the notes after them.", "structure": {"cell": {"a": 10.877, "b": 3.932, "c": 10.982}, "sites": [["Th", "4c", 0.0186, 0.25, 0.1836], ["Th", "4c", 0.1955, 0.25, 0.5142], ["S", "4c", 0.1243, 0.25, 0.9444], ["S", "4c", 0.2812, 0.25, 0.2021], ["S", "4c", 0.447, 0.25, 0.8763]], "relaxed_in": "r²SCAN", "starting_structure": "a calculated one from the Materials Project"}, "values": {"volume_in_a_learned_potential_at_its_own_relaxed_structure_in_Å³_per_atom": 23.48, "formation_energy_in_a_learned_potential_at_its_own_relaxed_structures_in_eV_per_atom": -2.233, "energy_above_competing_phases_in_a_learned_potential_at_its_own_relaxed_structures_in_meV_per_atom": -8}, "notes_on_the_results": {"notes": ["Learned potentials relaxed the crystal again, with its symmetry kept, so the structure and all values here come from their relaxations and not from DFT's. They give no moments and no gap. This is PET-OMATPES's structure.", "Relaxed Th₂S₃: space group Pnma, 20 atoms in the primitive cell, 23.48 Å³ per atom, 7.93 g/cm³", "{\"group\": \"Pnma\", \"cell\": {\"a\": 10.861, \"b\": 3.942, \"c\": 10.967}, \"sites\": [[\"Th\", \"4c\", 0.0184, 0.25, 0.1835], [\"Th\", \"4c\", 0.1946, 0.25, 0.5146], [\"S\", \"4c\", 0.1247, 0.25, 0.9443], [\"S\", \"4c\", 0.2815, 0.25, 0.202], [\"S\", \"4c\", 0.4462, 0.25, 0.8753]]}", "Neighbours: Th1 has 7 S at 2.86 to 2.91 Å and 2 Th at 3.94 Å. Th2 has 8 S (7 at 2.86 to 2.96 and 1 at 3.56 Å). S1 has 5 Th (1 at 2.87, 2 at 2.88 and 2 at 2.89 Å). S2 has 5 Th (4 at 2.86 and 1 at 3.56 Å). S3 has 5 Th (2 at 2.91, 2 at 2.93 and 1 at 2.96 Å).", "PET-OMATPES | r²SCAN | Pnma | 23.48 | −2.233 | −8", "PET-OMat | PBE | Pnma | 23.34 | −1.953 | −8", "MACE-MPA-0 | PBE | Pnma | 23.23 | −1.949 | −1", "Each potential's energies are on its own scale. It relaxed the elements too, and the listed phases that were likeliest to compete: 5 compounds of other formulas. In PET-OMATPES the energy above these competing phases is −8 meV per atom, which is the height above the mixture.", "PET-MAD is left out, since it learned from calculations without spin. Given the above, the following numbers count as no result, and can be far off. PET-MAD gave a volume of 23.17 Å³ per atom, a formation energy of −2.256 eV per atom and a height of −2 meV per atom above the lowest mixture.", "In PET-OMATPES, PET-OMat and MACE-MPA-0, the lowest mixture is 76% Th₇S₁₂ (from the Materials Project, space group P-6) and 24% ThS (from the Materials Project, space group Fm-3m), by atoms. In PET-MAD, it is 80% Th₃S₅ (structure by analogy, space group Pnma) and 20% ThS (from the Materials Project, space group Fm-3m), by atoms.", "Relaxing the crystal took 19 steps in PET-OMATPES (from PET-MAD's result), 13 steps in PET-OMat and 15 steps in MACE-MPA-0."]}, "run_times": {"this_calculation": ["The learned potentials MACE-MPA-0, PET-MAD, PET-OMat and PET-OMATPES, relaxation in each, 10 runs: from 22 s (1 atom) to 1.9 min (32 atoms) on 4 vCPUs, summing to 6.9 min."]}}